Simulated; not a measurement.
{"formula": "GaMo4Se8", "space_group": "F-43m", "property": "a calculation that gave no result", "of": {"calculation": "a fit to the energies of spin orders", "settings": {"transition": "Curie"}}, "method": {"name": "a fit to the energies of spin orders, for the crystal as relaxed in r²SCAN", "program": "The DFT code for the ground state"}, "notes": ["The remaining notes are on the crystal's structure and ground state.", "r²SCAN can choose the wrong magnetic order, or give one to a crystal that really has none."], "caution": "The crystal's structure or ground state is in some doubt; see the notes after the results.", "structure": {"cell": {"a": 10.252}, "sites": [["Ga", "4a", 0, 0, 0], ["Mo", "16e", 0.4007, 0.4007, 0.4007], ["Se", "16e", 0.1361, 0.1361, 0.1361], ["Se", "16e", 0.6352, 0.6352, 0.6352]], "relaxed_in": "r²SCAN", "starting_structure": "a measured one from the Crystallography Open Database"}, "ground_state": {"method": "r²SCAN", "program": "dft", "energy_above_hull_meV_per_atom": 13, "magnetic_order": "ferromagnetic", "kind_of_order_is_decided_in_this_method": false}, "notes_on_the_results": {"notes": ["The calculation in r²SCAN gave no ordering temperature. The couplings were to be fitted to the energies of collinear orders. 11 runs were made, in cells of up to 26 atoms, of which 7 are left out, for moments that changed their sizes or directions. The k-meshes have 32 to 64 points. That leaves too few to fix the couplings, so there are no values. Spins that turn over or change size with their order don't follow a Heisenberg model.", "The remaining notes are on the crystal's structure and ground state.", "The magnetic order is undecided, since the lowest states are too close to rank with confidence.", "A distortion to a lower symmetry strains the crystal by up to 1.2% and shifts atoms by up to 0.06 Å, which is averaged out in the structure that is given.", "In r²SCAN, a gap as narrow as this crystal's is often half the real one, or less."]}, "run_times": {"this_calculation": ["r²SCAN single point, 9 runs (spin-polarised): from 19 s (13 atoms, 4×4×4 k-mesh) to 5.2 min (26 atoms, 36 k-points) on 4 vCPUs (AMD EPYC), summing to 20 min.", "r²SCAN single point, 5 runs (26 atoms, spin-polarised): from 47 s (36 k-points) to 6.4 min (32 k-points) on 16 vCPUs (AMD EPYC), summing to 10 min.", "Together these used 4.1 vCPU-hours."]}}